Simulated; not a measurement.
{"formula": "Na3SbS4", "space_group": "P-42_1c", "property": "a first look at the phonon spectrum and its stability", "method": {"name": "harmonic phonons in a learned potential, starting from the crystal as relaxed in r²SCAN", "program": "the learned potential PET-MAD", "settings": {"potential": "PET-MAD"}, "run_in": "PET-MAD", "by_quantity": ["standard entropy: PET-MAD, harmonic, on a structure that the potential relaxed and DFT didn't, at 298 K", "heat capacity: PET-MAD, harmonic, at constant volume, on a structure that the potential relaxed and DFT didn't, at 298 K", "highest phonon at Γ without LO–TO splitting: PET-MAD, harmonic, on a structure that the potential relaxed and DFT didn't"], "in_general": "The potential, and not DFT, relaxes the crystal. Force constants come from moving each atom in a supercell. A potential has no electric fields or spins, so the LO–TO splitting is missing. In PET-MAD, 14 of 217 non-magnetic crystals known at room temperature have imaginary modes, and nine in ten of the stable ones' entropies lie within 8% of measured ones (CRC Handbook; Robie and Hemingway, 1995). The potential gives the forces, and no DFT is run. Our own scripts relax the crystal, and find the force constants and frequencies at the calculated wavevectors. phonopy interpolates, and the scripts sum over its modes."}, "notes": ["Harmonic phonons in the learned potential PET-MAD, which learned r²SCAN, from moving each atom in a supercell at least 20 Å across. The potential itself relaxed the crystal, to 23.17 Å³ per atom, and every value here is for that structure, which DFT didn't relax. The potential has no electric fields, so a polar insulator's LO–TO splitting is missing, and the top of its spectrum may be too low.", "Dispersion: every mode's frequency in cm⁻¹ along three lines from Γ, in the reciprocal axes of the conventional cell, up to the wave that doubles the primitive cell. A point with * is interpolated."], "values": {"has_no_imaginary_phonon_by_a_learned_potential": true, "lowest_optical_phonon_at_Γ_(negative_if_imaginary)_by_a_learned_potential_in_cm⁻¹": 30, "highest_phonon_at_Γ_without_the_LO_shift_by_a_learned_potential_in_cm⁻¹": 388, "lowest_phonon_among_the_waves_that_double_the_cell_(negative_if_imaginary)_by_a_learned_potential_in_cm⁻¹": 26, "most_imaginary_phonon_(negative_or_0_if_there_is_none)_by_a_learned_potential_in_cm⁻¹": 0, "top_of_the_phonon_spectrum_by_a_learned_potential_in_cm⁻¹": 394, "mean_phonon_frequency_by_a_learned_potential_in_cm⁻¹": 170, "ratio_of_the_lowest_phonon_gap's_upper_edge_to_its_lower_(1_if_there_is_no_gap)_by_a_learned_potential": 1.59, "zero-point_energy_by_a_learned_potential_in_meV_per_atom": 31.6, "vibrational_entropy_at_298_K_by_a_learned_potential_in_J/(K·mol_of_atoms)": 35.5, "harmonic_heat_capacity_at_298_K_by_a_learned_potential_in_J/(K·mol_of_atoms)": 23.2}, "structure": {"cell": {"a": 7.133, "c": 7.34}, "sites": [["Na", "2a", 0, 0, 0], ["Na", "4d", 0, 0.5, 0.0783], ["Sb", "2b", 0, 0, 0.5], ["S", "8e", 0.1702, 0.2104, 0.3191]], "relaxed_in": "r²SCAN", "starting_structure": "a measured one from the Crystallography Open Database"}, "notes_on_the_results": {"notes": ["Stability: no mode is imaginary at the wavevectors that were calculated, and the interpolation finds none between them, though it can miss a weak instability to a uniform strain.", "At Γ the optical modes are at 30 (×2), 65 (×2), 77, 77, 78 (×2), 82, 98 (×2), 115 (×2), 120, 121, 129 (×2), 135, 141, 144, 144 (×2), 149, 152, 161 (×2), 161, 176, 180 (×2), 182, 189, 197, 199 (×2), 212 (×2), 359, 361, 373, 375 (×2), 386 and 388 (×2) cm⁻¹. The whole spectrum's top is 394 cm⁻¹.", "On the zone's boundary, where a wave doubles the cell, the lowest mode at each point is 26 cm⁻¹ at Z, 35 cm⁻¹ at X, 38 cm⁻¹ at M, 46 cm⁻¹ at R and 58 cm⁻¹ at A. The softest has 55% of its kinetic energy on Na, 33% on S and 12% on Sb, and moves the atoms mostly perpendicular to c. Na moves furthest.", "Branches, with each element's share of their kinetic energy: 40 from 0 to 225 cm⁻¹ (45% Na, 44% S, 11% Sb); 2 from 359 to 361 cm⁻¹ (100% S); 6 from 373 to 394 cm⁻¹ (76% S, 24% Sb). The widest gap between them spans 134 cm⁻¹. The lowest gap runs from 225 to 359 cm⁻¹, and the frequency of its upper edge is 1.59 times that of its lower edge.", "The mean frequency is 170 cm⁻¹. By element it is 127 for Na, 162 for Sb and 203 for S. At 298 K the root-mean-square displacement along one axis, averaged over all directions, is 0.198 Å for Na, 0.114 Å for Sb and 0.147 Å for S.", "The zero-point energy is 31.6 meV per atom, and the vibrational free energy, with it, is −27 meV per atom at 298 K, −167 at 600 K and −412 at 1000 K. At 298 K the entropy is 35.5 and the heat capacity at constant volume 23.2 J/(K·mol of atoms), which is 93% of 3R. These leave out anharmonicity, thermal expansion and any part of the electrons or spins.", "Along (ζ, 0, 0), ζ = 0: 0 (×3), 30 (×2), 65 (×2), 77, 77, 78 (×2), 82, 98 (×2), 115 (×2), 120, 121, 129 (×2), 135, 141, 144, 144 (×2), 149, 152, 161 (×2), 161, 176, 180 (×2), 182, 189, 197, 199 (×2), 212 (×2), 359, 361, 373, 375 (×2), 386, 388 (×2); ζ = 1/4*: 22, 24, 34, 43, 47, 63, 67, 74, 79 (×2), 83, 84, 100, 102, 110, 115, 115, 118, 131, 135, 135, 139, 142, 143, 145, 150, 153, 163, 163, 164, 171, 174, 181, 183, 192, 196, 201, 206, 215, 217, 359, 361, 375, 377, 382, 384, 386, 391; ζ = 1/2: 35 (×2), 44 (×2), 65 (×2), 72 (×2), 77 (×2), 90 (×2), 102 (×2), 110 (×2), 117 (×2), 129 (×2), 140 (×2), 142 (×2), 143 (×2), 155 (×2), 167 (×2), 171 (×2), 182 (×2), 196 (×2), 199 (×2), 225 (×2), 360 (×2), 379 (×2), 380 (×2), 393 (×2).", "Along (ζ, ζ, 0), ζ = 0: as above; ζ = 1/4*: 23, 38, 41, 50, 59, 65, 68, 73, 78, 80, 82, 89, 101, 106, 109, 110, 117, 118, 133, 135, 136, 136, 139, 141, 148, 152, 154, 155, 163, 167, 167, 172, 177, 187, 196, 201, 202, 209, 209, 219, 359, 360, 376, 376, 382, 385, 389, 391; ζ = 1/2: 38 (×2), 57 (×2), 63 (×2), 79 (×2), 86 (×2), 89 (×2), 98 (×2), 114 (×2), 120 (×2), 124 (×2), 138 (×2), 140 (×2), 146 (×2), 155 (×2), 163 (×2), 169 (×2), 196 (×2), 196 (×2), 198 (×2), 207 (×2), 359 (×2), 377 (×2), 379 (×2), 391 (×2).", "Along (0, 0, ζ), ζ = 0: as above; ζ = 1/4*: 16 (×2), 36 (×2), 39, 60 (×2), 75 (×2), 78, 90, 95, 100 (×2), 115 (×2), 116, 125, 131 (×2), 132, 137, 141, 141 (×2), 145, 159, 166 (×2), 171, 173, 176, 179 (×2), 200 (×2), 201, 201, 209 (×2), 360, 360, 377 (×2), 381, 385 (×2), 390; ζ = 1/2: 26 (×2), 35 (×2), 64 (×2), 68 (×2), 69 (×2), 101 (×2), 107 (×2), 115 (×2), 117 (×2), 132 (×2), 134 (×2), 137 (×2), 139 (×2), 163 (×2), 171 (×2), 176 (×2), 179 (×2), 202 (×2), 205 (×2), 209 (×2), 360 (×2), 379 (×2), 382 (×2), 391 (×2)."]}, "run_times": {"this_calculation": ["The learned potential PET-MAD, relaxation, and finite-displacement phonons in a supercell (256 atoms, 96 displacements): 2.0 min on 4 vCPUs (AMD EPYC).", "phonopy, phonon spectrum and thermal properties from given force constants (16 atoms): 2 s on 4 vCPUs (AMD EPYC).", "phonopy, phonon dispersion from given force constants (16 atoms): 1 s on 4 vCPUs (AMD EPYC).", "Together these used 8.3 vCPU-minutes."]}}